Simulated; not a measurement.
{"formula": "EuCoTeO6", "space_group": "P-31c", "property": "Mössbauer parameters", "of": {"nucleus": "151Eu"}, "method": {"name": "r²SCAN", "program": "dft", "known_error": "In our tests its isomer shifts missed 26 measured ones by 1.3 mm/s on average, of a range of 14."}, "notes": ["The parameters are for atoms at rest. Velocities are for the γ ray of 21.54 keV. They are calculated without the U, on the structure and in the magnetic order that r²SCAN+U gave. The coupling is eQVzz, for the ground level's tabulated quadrupole moment Q of +903 mb (Stone, IAEA, INDC(NDS)-0833, 2021).", "The isomer shift is against EuF₃, from the density at the nucleus by a straight line that is fitted to the measured shifts of 26 sites. It spreads the shifts of Eu(II) about half as widely again as they are measured. For Eu(III) it has held only in oxides and a fluoride. Beside Cl and Br, r²SCAN left that ion partly divalent, and its shift 4 mm/s too low. We haven't compared this nucleus's calculated couplings with measured ones.", "Spin–orbit coupling is left out, which can move the gradients at and beside Eu and Te. In our tests it moved some heavy elements' by next to nothing, and Bi's in Bi₂Se₃ by over half.", "The gradients are those of the magnetic state, whose order, uneven filling of the orbitals or slight distortion can give a site a gradient or an asymmetry that the structure's symmetry forbids.", "The remaining notes are on the crystal's structure and ground state.", "r²SCAN puts Eu's filled 4f levels too high, which narrows the gap of a compound of divalent Eu or closes it, and its volume can be 5% too small. It also binds trivalent Eu too weakly, by about 0.6 eV for each Eu atom beyond its usual error, in our test against measurement.", "Beside the open 4f shell of trivalent Ce, Eu or Yb, the gap in r²SCAN+U usually opens at the 4f levels, and was 4 to 8 times too narrow in our tests on five oxides.", "r²SCAN+U can choose the wrong magnetic order, or give one to a crystal that really has none."], "caution": "The crystal's structure or ground state is in some doubt; see the notes after the results.", "structure": {"cell": {"a": 5.023, "c": 10.108}, "sites": [["Eu", "2b", 0, 0, 0], ["Co", "2c", "1/3", "2/3", 0.25], ["Te", "2d", "2/3", "1/3", 0.25], ["O", "12i", 0.0027, 0.3693, 0.1443]], "relaxed_in": "r²SCAN+U (U = 2.3 eV on Co)", "starting_structure": "a guess, made by putting other elements into another crystal's structure, and relaxing or resizing it with learned potentials"}, "values": {"sites": {"Eu": {"isomer_shift_mm_per_s": -0.2, "quadrupole_coupling_mm_per_s": null}}}, "ground_state": {"method": "r²SCAN+U", "program": "dft", "energy_above_hull_meV_per_atom": 0, "magnetic_order": "antiferromagnetic"}, "notes_on_the_results": {"notes": ["At Eu the calculation gives a quadrupole coupling eQVzz of −13.92 mm/s, from Vzz = −11.1 at 49° to its shortest bond (to O) and η = 0.61, with Vzz in 10²¹ V/m².", "No quadrupole coupling is given as a value, since the f shell isn't half full, and this calculation can't be relied on for which of its orbitals are filled.", "No hyperfine field is given, since in our tests at Eu and Gd its contact part was 3 to 8 times the whole measured field.", "The remaining notes are on the crystal's structure and ground state.", "Its Eu has a moment of about 6 μB, which marks it as trivalent, or nearly so. The real trivalent ion has no moment in its ground state, since its orbital moment, which is left out here, cancels its spin. r²SCAN+U also puts its one empty majority-spin 4f level at or just above the Fermi level, which closes any real gap or makes it far too narrow.", "A distortion to a lower symmetry strains the crystal by up to 0.5% and shifts atoms by up to 0.01 Å, which is averaged out in the structure that is given."]}, "run_times": {"this_property": ["r²SCAN single point, 2 runs (18 atoms, spin-polarised): 19 s (48 k-points) and 48 s (180 k-points) on 16 vCPUs (Intel Xeon).", "r²SCAN single point with electric field gradients (18 atoms, 180 k-points, spin-polarised): 9.1 min on 16 vCPUs (Intel Xeon).", "Together these used 2.7 vCPU-hours."]}}